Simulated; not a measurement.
{"formula": "Zr3TiZn8", "space_group": "R3m", "property": "plasma frequency and Fermi velocity", "method": {"name": "r²SCAN", "program": "The DFT code and BoltzTraP2 26.3.1", "known_error": "In our tests on 28 metals, its plasma frequencies missed the measured ones by 13% in the median and were mostly too high, most of all in the magnets Fe and FeSn, at 1.7 and 2.6 times the measured."}, "notes": ["BoltzTraP2 interpolated the bands from 290 irreducible k-points. The sums over the Fermi surface are at 300 K, without spin–orbit coupling. The plasma frequency is Drude's, unscreened. All electrons are taken to have one mean free path λ, which isn't calculated. Correlations that make electrons heavier are left out.", "These are the figures of the magnetic order that is given, and can change much with that order.", "The remaining notes are on the crystal's structure and ground state.", "r²SCAN can give a metal moments that are too large, or that the real one lacks, and can choose the wrong order."], "values": {"plasma_frequency_eV": 3.58, "rms_fermi_velocity_1e5_m_per_s": 4.34, "resistivity_times_mean_free_path_1e-16_ohm_m2": 17.5, "lowest_plasma_frequency_eV": 3.51, "highest_plasma_frequency_eV": 3.62, "resistivity_times_mean_free_path_along_best_axis_1e-16_ohm_m2": 17.1, "resistivity_times_mean_free_path_along_worst_axis_1e-16_ohm_m2": 18.4, "spin_polarisation_of_current_percent": 1}, "structure": {"cell": {"a": 5.154, "c": 25.272}, "sites": [["Zr", "3a", 0, 0, 0], ["Zr", "3a", 0, 0, 0.1264], ["Zr", "3a", 0, 0, 0.5036], ["Ti", "3a", 0, 0, 0.6267], ["Zn", "3a", 0, 0, 0.3142], ["Zn", "3a", 0, 0, 0.814], ["Zn", "9b", 0.167, 0.833, 0.3968], ["Zn", "9b", 0.1665, 0.8335, 0.8981]], "relaxed_in": "r²SCAN", "starting_structure": "a calculated one from the Materials Project"}, "ground_state": {"method": "r²SCAN", "program": "dft", "energy_above_hull_meV_per_atom": 2, "magnetic_order": "ferromagnetic"}, "notes_on_the_results": {"notes": ["The plasma frequency is 3.62 eV in the ab plane and 3.51 along c, with a root mean square of 3.58.", "The resistivity times λ is 17.1 × 10⁻¹⁶ Ω m² in the ab plane and 18.4 along c, with a harmonic mean of 17.5.", "The mean plasma frequency is 2.55 eV for the majority spin and 2.51 eV for the minority spin, which add in squares. In these sums the two spins have 0.25 and 0.17 states per eV and atom, with root-mean-square velocities of 4.04 and 4.73 × 10⁵ m/s. With one relaxation time, the current's spin polarisation is 1%, in favour of the majority spin."]}, "run_times": {"this_property": ["r²SCAN single point with band energies, 5 runs (12 atoms, 512 k-points, spin-polarised): from 24 s (bands at 58 k-points) to 72 s (bands at 320 k-points) on 16 vCPUs (AMD EPYC), summing to 4.2 min.", "BoltzTraP2, band interpolation and Boltzmann transport, 3 runs (12 atoms, 13 bands): from 5 s (58 irreducible k-points) to 8 s (290 irreducible k-points) on 4 vCPUs (AMD EPYC), summing to 20 s.", "Together these used 69 vCPU-minutes."]}}